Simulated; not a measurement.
{"material": "P4/mmm FePd(101) on Fm-3m PtSn₂(111)", "family": "joints between two conductors", "design": {"substrate": "PtSn2", "film": "FePd", "fit": 1}, "method": "One abrupt interface between two stoichiometric slabs in vacuum, at 0 K, with the film strained to the substrate. Indices are on the axes of each space group's standard setting. Each crystal was relaxed beforehand in r²SCAN+rVV10 in VASP. The learned potential PET-MAD ranked its faces and endings, and with D3 chose the arrangement, and but for magnetic metals and some other magnets set the film's thinning and inner displacements and each slab's far face, which DFT holds as they are. r²SCAN+rVV10 in our DFT code (PAW, 480 eV, dipole correction) relaxed up to 6 Å on each side of the interface, and the same atoms of each slab alone, for up to three pairs of endings. The values are those of the pair with the highest work of separation less the cost of its two cuts, which is the potential's less what the bare slabs gain in DFT.", "check_against_measurements": {"summary": "The works were compared with published values for 30 pairs. The 6 pairs of solid elements, whose values rest on estimated surface energies, were 0.27 J/m² off (root mean square), but the 24 of a metal on a carbide, nitride or boride, mostly measured as liquid drops and then raised by 28% (the median by which the solid metals' calculated surface energies exceed their liquids' measured surface tensions), were 1.3 J/m² too high on average, and their differences hardly beat predicting none (1.15 against 1.26 J/m²). The work functions of 41 faces, nearly all of elements, were 0.31 eV off, and 0.11 eV too low on average. Works between other compounds, and the distance, are unchecked. About a fifth of the library was added after this comparison: most of its magnets, ordered alloys and semimetals, every crystal of over 24 atoms, and those with Pr, Nd or a noble gas.", "properties": {"work of separation": {"bar": "missed, with an error in a change of 1.18 J/m², against a bar of 0.45 and 1.44 for predicting no change", "least_change_taken_as_resolved": "1.45 J/m²"}, "contact potential": {"bar": "missed, with an error in a change of 0.41 eV, against a bar of 0.30 and 0.82 for predicting no change", "least_change_taken_as_resolved": "0.45 eV"}}}, "warnings": ["r²SCAN often makes a magnetic metal's moments too large, as it may FePd's.", "Nothing tests how far the two crystals would react in time, or whether this interface could be grown. Other faces, endings or oxygen contents can give very different values."], "substrate": {"formula": "PtSn2", "space_group": "Fm-3m", "lattice_lengths_A": [6.455, 6.455, 6.455], "face": "(111)", "cells_in_the_ending": 1, "outer_planes_before_relaxing": "Sn, Pt at 0.9 Å, Sn at 1.9 Å", "on_the_relaxed_bare_face": "each element's outermost atom lies at a depth of 0.0 Å for Sn and 1.1 Å for Pt", "bare_work_function_eV": 4.33}, "film": {"formula": "FePd", "space_group": "P4/mmm", "lattice_lengths_A": [2.7, 2.7, 3.721], "face": "(101)", "cells_in_the_ending": 1, "outer_planes_before_relaxing": "FePd, FePd at 2.2 Å", "on_the_relaxed_bare_face": "each element's outermost atom lies at a depth of 0.0 Å for Pd and 0.1 Å for Fe", "note": "The lattice lengths are the unstrained crystal's, and the bare levels the strained film's.", "bare_work_function_eV": 4.8}, "fit": "3 cells of FePd(101) on 2 of PtSn₂(111), with [10-1] along [10-1], in 36.1 Å² and 60 atoms; the film is strained by −0.7% and −2.4% in the plane and +1.7% along its normal", "values": {"work_of_separation_J_per_m2": 2.15, "shortest_distance_across_A": 2.64, "contact_potential_eV": 0.46}, "standard_errors": {}, "definitions": {"work_of_separation_J_per_m2": "The energy to part the interface into two relaxed slabs, with the film still strained.", "shortest_distance_across_A": "The shortest distance between an atom of the substrate and one of the film.", "contact_potential_eV": "The film's work function less the substrate's, on the bare faces that join."}, "search": ["the learned potential PET-MAD, with D3's dispersion, relaxed 32 placings, and has a work of separation of 2.48 J/m² for this one", "PtSn₂ ends, before relaxing and in one cell of its face, in Sn, Pt at 0.9 Å, Sn at 1.9 Å", "FePd ends, before relaxing and in one cell of its face, in FePd, FePd at 2.2 Å", "FePd's (101) is (111) on the fcc-like axes that are often used for it", "the potential has no spin, and was given Cr in place of Fe", "in the search, magnetic FePd kept its bulk's structure throughout"], "other_endings": [], "bonding": "shortest distance across 2.64 Å (Pd–Sn, the film's atom first); contacts within 1.17 times their covalent radii and 0.7 Å of both atoms' shortest: Pd–Sn 8.3 per nm² at 2.64–2.66 Å, Fe–Sn 8.3 per nm² at 2.73–2.81 Å", "magnetism": ["bulk FePd is ferromagnetic, with 3.2 µB on Fe and 3.5 µB for each formula unit, which came lowest from 6 collinear starts in VASP's r²SCAN before it was relaxed, by 87 meV for each magnetic atom; longer and non-collinear orders weren't tried, and the real crystal's may differ", "in our DFT code's spheres, which differ from VASP's, its magnetic atoms nearest the interface have 3.1 µB on Fe, against 3.3 µB on Fe at the bare face; inside the slab they have 3.2 µB on Fe", "with spins started as in the bulk, the joined cell has 62.1 µB, and its parts 62.7"], "moments_of_the_structures_atoms_bohr_magnetons": [0.0, -0.0, -0.0, 0.0, -0.0, -0.0, -0.0, -0.0, -0.01, 0.0, 0.02, -0.01, 0.0, 0.0, -0.0, 0.0, -0.0, -0.0, -0.0, -0.0, -0.0, -0.0, 0.01, -0.02, 3.33, 0.33, 3.23, 0.38, 3.22, 0.37, 3.23, 0.37, 3.19, 0.38, 3.13, 0.27, 3.33, 0.33, 3.23, 0.38, 3.21, 0.37, 3.23, 0.37, 3.16, 0.38, 3.14, 0.27, 3.33, 0.33, 3.23, 0.38, 3.21, 0.37, 3.24, 0.37, 3.18, 0.37, 3.14, 0.29], "structure": {"cell_A": [[4.564, 0.0, 0.0], [0.0, 7.906, 0.0], [0.0, 0.0, 40.32]], "symbols": "Sn Pt Sn Sn Pt Sn Sn Pt Sn Sn Pt Sn Sn Pt Sn Sn Pt Sn Sn Pt Sn Sn Pt Sn Fe Pd Fe Pd Fe Pd Fe Pd Fe Pd Fe Pd Fe Pd Fe Pd Fe Pd Fe Pd Fe Pd Fe Pd Fe Pd Fe Pd Fe Pd Fe Pd Fe Pd Fe Pd", "substrate_atoms": 24, "positions_from_the_learned_potential_A": [[4.56, 2.62, 7.03], [0.0, 7.9, 8.13], [2.28, 1.31, 8.91], [4.56, 7.9, 10.84], [2.28, 1.32, 11.76], [0.0, 2.64, 12.69], [2.28, 1.32, 14.55], [4.56, 2.63, 15.47], [0.0, 7.9, 16.44], [4.56, 2.62, 18.24], [0.01, 0.01, 19.31], [2.3, 1.35, 19.99], [2.28, 6.58, 7.03], [2.28, 3.94, 8.13], [0.0, 5.26, 8.91], [2.28, 3.95, 10.84], [0.0, 5.27, 11.76], [2.28, 6.59, 12.69], [0.0, 5.27, 14.55], [2.28, 6.6, 15.49], [2.28, 3.96, 16.36], [2.28, 6.61, 18.27], [2.27, 3.95, 19.12], [4.55, 5.26, 19.97], [0.52, 3.96, 33.29], [2.8, 5.27, 33.29], [2.09, 3.96, 31.07], [4.37, 5.27, 31.07], [3.66, 3.96, 28.84], [1.38, 5.27, 28.84], [0.67, 3.96, 26.62], [2.96, 5.27, 26.62], [2.25, 3.96, 24.4], [4.53, 5.27, 24.4], [3.82, 3.96, 22.18], [1.54, 5.27, 22.18], [0.52, 6.59, 33.29], [2.8, 0.0, 33.29], [2.09, 6.59, 31.07], [4.37, 0.0, 31.07], [3.66, 6.59, 28.84], [1.38, 0.0, 28.84], [0.67, 6.59, 26.62], [2.96, 0.0, 26.62], [2.25, 6.59, 24.4], [4.53, 0.0, 24.4], [3.82, 6.59, 22.18], [1.54, 0.0, 22.18], [0.52, 1.32, 33.29], [2.8, 2.64, 33.29], [2.09, 1.32, 31.07], [4.37, 2.64, 31.07], [3.66, 1.32, 28.84], [1.38, 2.64, 28.84], [0.67, 1.32, 26.62], [2.96, 2.64, 26.62], [2.25, 1.32, 24.4], [4.53, 2.64, 24.4], [3.82, 1.32, 22.18], [1.54, 2.64, 22.18]], "relaxed_positions_A": [[4.56, 2.62, 7.03], [0.0, 7.9, 8.13], [2.28, 1.31, 8.91], [4.56, 7.9, 10.84], [2.28, 1.32, 11.76], [0.0, 2.64, 12.69], [2.28, 1.32, 14.55], [4.56, 2.62, 15.5], [-0.0, 7.9, 16.41], [4.55, 2.67, 18.3], [-0.0, 0.03, 19.14], [2.28, 1.32, 20.04], [2.28, 6.58, 7.03], [2.28, 3.94, 8.13], [0.0, 5.26, 8.91], [2.28, 3.95, 10.84], [0.0, 5.27, 11.76], [2.28, 6.59, 12.69], [0.0, 5.27, 14.55], [2.28, 6.57, 15.48], [2.28, 3.94, 16.44], [2.27, 6.6, 18.27], [2.25, 3.99, 19.18], [4.54, 5.33, 20.09], [0.61, 3.99, 33.31], [2.89, 5.31, 33.31], [2.18, 3.99, 31.08], [4.47, 5.31, 31.08], [3.76, 3.99, 28.86], [1.48, 5.31, 28.86], [0.74, 3.99, 26.68], [3.01, 5.31, 26.64], [2.34, 3.99, 24.43], [4.65, 5.31, 24.49], [3.78, 3.99, 22.37], [1.59, 5.29, 22.21], [0.61, 6.63, 33.31], [2.89, 0.04, 33.31], [2.18, 6.63, 31.08], [4.47, 0.04, 31.08], [3.76, 6.63, 28.86], [1.48, 0.04, 28.86], [0.73, 6.63, 26.68], [3.0, 0.04, 26.64], [2.33, 6.63, 24.41], [4.62, 0.04, 24.51], [3.78, 6.65, 22.36], [1.49, 0.02, 22.19], [0.61, 1.36, 33.31], [2.89, 2.67, 33.31], [2.18, 1.36, 31.08], [4.47, 2.67, 31.08], [3.76, 1.36, 28.86], [1.48, 2.67, 28.86], [0.74, 1.36, 26.67], [3.01, 2.67, 26.64], [2.33, 1.35, 24.36], [4.64, 2.67, 24.48], [3.83, 1.35, 22.38], [1.55, 2.69, 22.19]], "largest_force_eV_per_A": 0.075}, "run_times": ["structure search with the learned potential PET-MAD and D3 (60 atoms): 88 s on 16 vCPUs (AMD EPYC).", "r²SCAN+rVV10 relaxation of a slab in our DFT code, 3 runs (24 to 60 atoms): 31 to 775 s each on 16 vCPUs (AMD EPYC, Intel Xeon).", "r²SCAN+rVV10 single point of a slab in our DFT code, 3 runs (24 to 60 atoms): 32 to 337 s each on 16 vCPUs (AMD EPYC)."]}